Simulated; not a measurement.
{"formula": "Ba2V3O8(OH)", "space_group": "P2_1/m", "property": "Bader charges", "method": {"name": "r²SCAN+U (U = 1 eV on V), with Bader's analysis of the density", "program": "our DFT code", "known_error": "In our tests on over 100 crystals, our DFT code's and VASP's mean charges of an element differed by 0.01 e in the median, and by about 0.3 e at most, in perchlorates, where our DFT code's match a calculation with all the electrons."}, "notes": ["Sites are numbered by element in the order of the structure's list, and are given only where an element's atoms differ by 0.05 e or more.", "A Bader charge is not an oxidation state: in a salt it's usually smaller, and in an alloy it also counts how the atoms share the space.", "Our own script averages the atoms' charges, and gives any maximum of the density on a bond between two like atoms of a non-metal or metalloid to those atoms.", "The remaining notes are on the crystal's structure and ground state.", "In our tests on oxides, the gap in r²SCAN with a U missed measured ones by 0.5 eV on average, and was about as often too wide as too narrow.", "r²SCAN+U can choose the wrong magnetic order, or give one to a crystal that really has none."], "structure": {"cell": {"a": 7.887, "b": 6.154, "c": 9.18, "beta": 112.9}, "sites": [["Ba", "2e", 0.2624, 0.25, 0.7546], ["Ba", "2e", 0.6778, 0.25, 0.5878], ["V", "2a", 0, 0, 0], ["V", "2e", 0.0484, 0.25, 0.3339], ["V", "2e", 0.4361, 0.25, 0.1711], ["O", "2e", 0.1934, 0.25, 0.0483], ["O", "2e", 0.2699, 0.25, 0.4577], ["O", "2e", 0.5516, 0.25, 0.0507], ["O", "2e", 0.8243, 0.25, 0.9357], ["O", "2e", 0.9228, 0.25, 0.4447], ["O", "4f", 0.0071, 0.0125, 0.2189], ["O", "4f", 0.498, 0.03, 0.2909], ["H", "2e", 0.7229, 0.25, 0.9731]], "relaxed_in": "r²SCAN+U (U = 1 eV on V)", "starting_structure": "a measured one from the Crystallography Open Database"}, "values": {"mean_charges_e": {"Ba": 1.67, "V": 2.17, "O": -1.16, "H": 0.63}, "charges_of_unlike_sites_e": {"V1": 2.0, "V2": 2.25, "V3": 2.26, "O1": -1.25, "O2": -1.08, "O3": -1.1, "O4": -1.29, "O5": -1.09, "O6": -1.2, "O7": -1.13}, "mean_basin_volumes_Å3": {"Ba": 23.3, "V": 7.6, "O": 14.9, "H": 1.6}}, "ground_state": {"method": "r²SCAN+U", "program": "our DFT code", "energy_above_hull_meV_per_atom": 0, "magnetic_order": "antiferromagnetic"}, "run_times": {"this_property": ["Our DFT code, r²SCAN+U single point with Bader charges (30 atoms, 100 k-points, spin-polarised): 2.0 min on 16 vCPUs (AMD EPYC)."]}}